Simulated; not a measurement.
{"formula": "CuCdF4", "space_group": "I4/mcm", "property": "infrared spectrum", "method": {"name": "r²SCAN, from the harmonic vibrations at Γ and the Born charges, with those charges from Berry phases, and with the electronic permittivity in HSE06", "program": "dft", "known_error": "In our tests of r²SCAN on 200 measured infrared and Raman lines of 41 crystals, half of the frequencies were within 1.6% and nine in ten within 7%, soft ones worst, but no intensity was compared with a measurement; none of those tests was on a magnet."}, "notes": ["In our tests HSE06's electronic permittivity was 5% below the measured one in MnO, and 7 to 25% below PBEsol+U's in four oxides.", "By symmetry, the optical modes are 2A1g + B1g + 2B2g + 4Eg, seen in Raman spectra alone; 3A2u + 5Eu, seen in infrared spectra alone; and A1u + 2A2g + 3B1u + B2u, seen in neither.", "Only a few kinds of bond are examined in naming a mode's motion, so it may also stretch others.", "The lines are at their harmonic, transverse frequencies. Stability away from Γ wasn't calculated. Intensities are areas, averaged over directions and for a mole of the formula as it's written. A relative one has the largest as 100, and is null where symmetry forbids the line. Brackets give the direction of the field that is absorbed. Only the main shares of the kinetic energy are given.", "The remaining notes are on the crystal's structure and ground state.", "r²SCAN can choose the wrong magnetic order, or give one to a crystal that really has none."], "caution": "The crystal's structure or ground state is in some doubt; see the notes after the results.", "values": {"infrared_active_lines": 8, "strongest_line_cm-1": 457, "its_intensity_km_per_mol": 326, "total_intensity_km_per_mol": 1219, "highest_polar_longitudinal_frequency_cm-1": 557, "lines": [{"frequency_cm-1": 92, "symmetry": "B1u", "relative_intensity": null, "raman_active": false, "kinetic_energy": "F 57%, Cu 43%", "motion": "shifts CuF₄ groups"}, {"frequency_cm-1": 97, "symmetry": "Eg", "relative_intensity": null, "raman_active": true, "kinetic_energy": "F 88%", "motion": "turns CuF₄ groups"}, {"frequency_cm-1": 105, "symmetry": "A2g", "relative_intensity": null, "raman_active": false, "kinetic_energy": "Cd 97%"}, {"frequency_cm-1": 118, "symmetry": "Eu (⊥ c)", "relative_intensity": 9, "raman_active": false, "kinetic_energy": "Cu 85%"}, {"frequency_cm-1": 147, "symmetry": "Eu (⊥ c)", "relative_intensity": 41, "raman_active": false, "kinetic_energy": "Cd 44%, F 33%, Cu 24%", "motion": "shifts CuF₄ groups"}, {"frequency_cm-1": 168, "symmetry": "Eg", "relative_intensity": null, "raman_active": true, "kinetic_energy": "Cd 88%"}, {"frequency_cm-1": 175, "symmetry": "A2u (∥ c)", "relative_intensity": 29, "raman_active": false, "kinetic_energy": "F 85%", "motion": "bends CuF₄ groups"}, {"frequency_cm-1": 177, "symmetry": "B1g", "relative_intensity": null, "raman_active": true, "kinetic_energy": "F 100%", "motion": "turns CuF₄ groups"}, {"frequency_cm-1": 184, "symmetry": "B2u", "relative_intensity": null, "raman_active": false, "kinetic_energy": "F 100%", "motion": "bends CuF₄ groups"}, {"frequency_cm-1": 207, "symmetry": "A2u (∥ c)", "relative_intensity": 11, "raman_active": false, "kinetic_energy": "Cd 43%, Cu 34%, F 22%"}, {"frequency_cm-1": 236, "symmetry": "Eg", "relative_intensity": null, "raman_active": true, "kinetic_energy": "F 100%", "motion": "turns CuF₄ groups"}, {"frequency_cm-1": 240, "symmetry": "A1g", "relative_intensity": null, "raman_active": true, "kinetic_energy": "F 100%", "motion": "bends CuF₄ groups"}, {"frequency_cm-1": 243, "symmetry": "Eu (⊥ c)", "relative_intensity": 33, "raman_active": false, "kinetic_energy": "F 68%, Cu 32%", "motion": "bends CuF₄ groups"}, {"frequency_cm-1": 255, "symmetry": "B2g", "relative_intensity": null, "raman_active": true, "kinetic_energy": "F 100%", "motion": "bends CuF₄ groups"}, {"frequency_cm-1": 270, "symmetry": "B1u", "relative_intensity": null, "raman_active": false, "kinetic_energy": "F 69%, Cu 31%", "motion": "bends CuF₄ groups"}, {"frequency_cm-1": 323, "symmetry": "Eu (⊥ c)", "relative_intensity": 75, "raman_active": false, "kinetic_energy": "F 91%", "motion": "bends CuF₄ groups"}, {"frequency_cm-1": 328, "symmetry": "A2g", "relative_intensity": null, "raman_active": false, "kinetic_energy": "F 97%", "motion": "turns CuF₄ groups"}, {"frequency_cm-1": 369, "symmetry": "A1u", "relative_intensity": null, "raman_active": false, "kinetic_energy": "F 100%", "motion": "bends CuF₄ groups"}, {"frequency_cm-1": 404, "symmetry": "Eg", "relative_intensity": null, "raman_active": true, "kinetic_energy": "F 100%", "motion": "stretches Cu–F antisymmetrically"}, {"frequency_cm-1": 457, "symmetry": "A2u (∥ c)", "relative_intensity": 100, "raman_active": false, "kinetic_energy": "F 62%, Cu 38%", "motion": "stretches Cu–F antisymmetrically"}, {"frequency_cm-1": 465, "symmetry": "B1u", "relative_intensity": null, "raman_active": false, "kinetic_energy": "F 74%, Cu 26%", "motion": "stretches Cu–F antisymmetrically"}, {"frequency_cm-1": 465, "symmetry": "Eu (⊥ c)", "relative_intensity": 76, "raman_active": false, "kinetic_energy": "F 69%, Cu 31%", "motion": "stretches Cu–F antisymmetrically"}, {"frequency_cm-1": 504, "symmetry": "A1g", "relative_intensity": null, "raman_active": true, "kinetic_energy": "F 100%", "motion": "stretches Cu–F symmetrically"}, {"frequency_cm-1": 504, "symmetry": "B2g", "relative_intensity": null, "raman_active": true, "kinetic_energy": "F 100%", "motion": "stretches Cu–F symmetrically"}]}, "structure": {"cell": {"a": 5.333, "c": 10.272}, "sites": [["Cu", "4d", 0, 0.5, 0], ["Cd", "4a", 0, 0, 0.25], ["F", "16l", 0.1815, 0.6815, 0.1277]], "relaxed_in": "r²SCAN", "starting_structure": "a measured one from the Crystallography Open Database"}, "ground_state": {"method": "r²SCAN", "program": "dft", "energy_above_hull_meV_per_atom": 0, "magnetic_order": "antiferromagnetic"}, "notes_on_the_results": {"notes": ["The Born charges, as means over directions and each element's atoms, are 2.03 for Cu, 2.51 for Cd and −1.14 for F. A line's dipole needn't follow from the mean Born charges, since their principal values run from 1.45 to 2.33 for Cu and from −1.54 to −0.78 for F.", "The remaining notes are on the crystal's structure and ground state.", "Without a U, the gap in r²SCAN of a compound with moments on an open d shell can be several times too narrow."]}, "run_times": {"this_property": ["r²SCAN finite-difference Γ-point phonons with their ground state (24 atoms, 75 k-points, spin-polarised): 2.5 min on 16 vCPUs (Intel Xeon).", "r²SCAN single point with Berry-phase polarisation, 9 runs (24 atoms, 108 k-points, spin-polarised): 12 to 66 s each on 16 vCPUs, summing to 4.7 min.", "HSE06 single point (24 atoms, 16 k-points, spin-polarised): 21 s on 16 vCPUs (AMD EPYC).", "HSE06 DFPT permittivity and Born charges with their ground state (24 atoms, 16 k-points, further k-points of its own for the field's response, spin-polarised): 4.6 min on 32 vCPUs (AMD EPYC).", "Together these used 4.5 vCPU-hours."]}}